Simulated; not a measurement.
{"formula": "YPdZnSi2", "space_group": "I-4m2", "property": "plasma frequency and Fermi velocity", "method": {"name": "r²SCAN", "program": "The DFT code and BoltzTraP2 26.3.1", "known_error": "In our tests on 28 metals, its plasma frequencies missed the measured ones by 13% in the median and were mostly too high, most of all in the magnets Fe and FeSn, at 1.7 and 2.6 times the measured."}, "notes": ["BoltzTraP2 interpolated the bands from 264 irreducible k-points. The sums over the Fermi surface are at 300 K, without spin–orbit coupling. The plasma frequency is Drude's, unscreened. All electrons are taken to have one mean free path λ, which isn't calculated. Correlations that make electrons heavier are left out."], "values": {"plasma_frequency_eV": 4.49, "rms_fermi_velocity_1e5_m_per_s": 8.24, "resistivity_times_mean_free_path_1e-16_ohm_m2": 20.4, "lowest_plasma_frequency_eV": 4.13, "highest_plasma_frequency_eV": 4.67, "resistivity_times_mean_free_path_along_best_axis_1e-16_ohm_m2": 20.1, "resistivity_times_mean_free_path_along_worst_axis_1e-16_ohm_m2": 21.1}, "structure": {"cell": {"a": 4.028, "c": 10.365}, "sites": [["Y", "2a", 0, 0, 0], ["Pd", "2c", 0, 0.5, 0.25], ["Zn", "2d", 0, 0.5, 0.75], ["Si", "4e", 0, 0, 0.3879]], "relaxed_in": "r²SCAN", "starting_structure": "a calculated one from the Alexandria database"}, "ground_state": {"method": "r²SCAN", "program": "dft", "energy_above_hull_meV_per_atom": 0, "magnetic_order": "none"}, "notes_on_the_results": {"notes": ["The plasma frequency is 4.67 eV in the ab plane and 4.13 along c, with a root mean square of 4.49. On their own k-mesh, these sums have 0.19 states per eV and atom at the Fermi level.", "The resistivity times λ is 20.1 × 10⁻¹⁶ Ω m² in the ab plane and 21.1 along c, with a harmonic mean of 20.4."]}, "run_times": {"this_property": ["r²SCAN single point with band energies, 3 runs (5 atoms, 512 k-points): from 12 s (bands at 89 k-points) to 24 s (bands at 320 k-points) on 4 vCPUs (AMD EPYC), summing to 56 s.", "BoltzTraP2, band interpolation and Boltzmann transport, 2 runs (5 atoms, 3 bands): 6 s (89 irreducible k-points) and 7 s (264 irreducible k-points) on 4 vCPUs (Intel Xeon).", "Together these used 4.6 vCPU-minutes."]}}